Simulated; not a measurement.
{"material": "amorphous HfO₂ on In₂AsP", "family": "amorphous insulators on silicon, germanium and other cubic channels", "design": {"channel": "In2AsP", "host": "Hf", "guest": null, "share": 0.1, "nitrogen": 0}, "what": "one periodic stack of amorphous HfO₂ and In₂AsP(001), with two interfaces", "formula": "Hf48In48As20O108P20", "method": "A stack is periodic, with two abrupt interfaces on In₂AsP(001), and has no native oxide, interlayer, hydrogen or fixed charge. Both of the channel's faces end in In. The insulator has just enough extra anions to take the electrons of the faces' cut bonds. The channel is an unstrained, ordered cell of eight atoms, and not a random alloy. The insulator was melted and quenched between the faces by the learned potential PET-MAD, with every mass set to 25 u, under restraints that keep the channel whole, its back bonds free of anions, the anions apart and the film unpolarised. Then r²SCAN relaxed it for up to about eight steps at one k-point, with the channel's inner planes held, and lined up the two sides by the potentials at their atoms. The insulator's edges are medians over 6 cells of the glass alone, which PET-MAD quenched and r²SCAN relaxed. They are from PBE0 with 1/ε∞ of exact exchange, in one snapshot of PET-MAD's zero-point and 300 K vibrations. The channel's edges are HSE06's at r²SCAN's lattice, with the valence edge raised as spin–orbit coupling raises r²SCAN's. The code is our DFT code, but for the channel's lattice and spin–orbit shift and the glass's ε∞, which are VASP's.", "check_against_measurements": {"summary": "This method failed its check, against internal photoemission from one group on 12 channels and photoemission from seven groups on silicon. Between channels, a change in the insulator's conduction edge over the channel's valence edge was 0.68 eV off (root mean square), where 0.5 was allowed and predicting no change gives 0.70. A change of insulator was 0.69 eV off for electrons, against 0.64, and 0.87 for holes, against 0.92. Without silica, both were about twice as far off as predicting no change. Against internal photoemission, the conduction edges of insulators other than silica lay 0.5 eV too low on silicon, on average, and 0.5 eV too high on germanium. Barriers for holes were 0.7 eV too high on average, and Al₂O₃'s and HfO₂'s on silicon 0.9 to 2.3 eV too high. Nine of the alloy channels weren't compared, SiGe among them. The channel's gap, which the barrier for electrons subtracts, is unchecked, as are the density, the permittivity and the bonds.", "properties": {}}, "caveats": ["The potential feels no long-range field, and it sets where the ions near the interface end up, and so the interface's dipole. Melting eight pairs again in r²SCAN moved their mean barriers by up to 0.7 eV, and the standard errors leave that out.", "A stack has a gap if r²SCAN gives it over 0.3 eV at its one k-point. The others are averaged in, and the mean is unsound if they are the majority.", "By our own rule, a cell is partly crystallised if its cations' strongest Bragg peak is over half a perfect crystal's. Glassy ones have 0.15 to 0.4 of it, and some lie between.", "The hybrid's gaps of these glasses can miss those of real films by about 2 eV either way. Silica's is 9.9 eV against a measured 8.9 (Afanas'ev and Stesmans, 2000)."], "this_stack": {"electron_barrier_ev": 3.093, "hole_barrier_ev": 2.396, "r2scan_gap_at_one_k_point_ev": 1.457}, "mean_of_all_stacks": {"electron_barrier_ev": 2.99, "hole_barrier_ev": 2.499, "percent_with_a_gap": 100.0}, "partly_crystallised": false, "strongest_bragg_peak_of_the_cations": 0.322, "mean_atom_of_the_channel_faces": {"bonds_to_insulator_anions": 2.375, "bonds_to_insulator_cations": 0.125, "bonds_along_the_face": 0.0, "share_with_under_four_bonds": 0.062}, "largest_force_left_ev_angstrom": 0.112, "quench_ps": 13.8, "structure_from_learned_potential": {"lattice_angstrom": [[12.012, 0.0, 0.0], [0.0, 12.012, 0.0], [0.0, 0.0, 31.52]], "sites_fractional": [["In", 0.0477, 0.0328, 0.4797], ["In", 0.2641, 0.2807, 0.4774], ["In", 0.0388, 0.4577, 0.4992], ["In", 0.2915, 0.804, 0.4609], ["In", 0.529, 0.0224, 0.4704], ["In", 0.7649, 0.2807, 0.4658], ["In", 0.5124, 0.4948, 0.4798], ["In", 0.7368, 0.7172, 0.4712], ["P", 0.1308, 0.3872, 0.4296], ["As", 0.3832, 0.1423, 0.4298], ["P", 0.1267, 0.8902, 0.4267], ["As", 0.3896, 0.6311, 0.4309], ["P", 0.6252, 0.3902, 0.4232], ["As", 0.8939, 0.13, 0.4314], ["P", 0.6322, 0.872, 0.4286], ["As", 0.9013, 0.6154, 0.4351], ["In", 0.0119, 0.2568, 0.3814], ["In", 0.255, 0.0138, 0.3806], ["In", 0.0013, 0.7511, 0.3824], ["In", 0.2514, 0.5094, 0.3817], ["In", 0.5101, 0.2566, 0.3793], ["In", 0.7558, 0.005, 0.383], ["In", 0.5114, 0.7555, 0.3792], ["In", 0.7602, 0.5146, 0.3816], ["P", 0.125, 0.125, 0.3334], ["As", 0.375, 0.375, 0.3334], ["P", 0.125, 0.625, 0.3334], ["As", 0.375, 0.875, 0.3334], ["P", 0.625, 0.125, 0.3334], ["As", 0.875, 0.375, 0.3334], ["P", 0.625, 0.625, 0.3334], ["As", 0.875, 0.875, 0.3334], ["In", 0.004, 0.0, 0.2858], ["In", 0.246, 0.25, 0.2858], ["In", 0.004, 0.5, 0.2858], ["In", 0.246, 0.75, 0.2858], ["In", 0.504, 0.0, 0.2858], ["In", 0.746, 0.25, 0.2858], ["In", 0.504, 0.5, 0.2858], ["In", 0.746, 0.75, 0.2858], ["P", 0.125, 0.375, 0.2382], ["As", 0.375, 0.125, 0.2382], ["P", 0.125, 0.875, 0.2382], ["As", 0.375, 0.625, 0.2382], ["P", 0.625, 0.375, 0.2382], ["As", 0.875, 0.125, 0.2382], ["P", 0.625, 0.875, 0.2382], ["As", 0.875, 0.625, 0.2382], ["In", 0.004, 0.25, 0.1905], ["In", 0.246, 0.0, 0.1905], ["In", 0.004, 0.75, 0.1905], ["In", 0.246, 0.5, 0.1905], ["In", 0.504, 0.25, 0.1905], ["In", 0.746, 0.0, 0.1905], ["In", 0.504, 0.75, 0.1905], ["In", 0.746, 0.5, 0.1905], ["P", 0.125, 0.125, 0.1429], ["As", 0.375, 0.375, 0.1429], ["P", 0.125, 0.625, 0.1429], ["As", 0.375, 0.875, 0.1429], ["P", 0.625, 0.125, 0.1429], ["As", 0.875, 0.375, 0.1429], ["P", 0.625, 0.625, 0.1429], ["As", 0.875, 0.875, 0.1429], ["In", 0.0096, 0.999, 0.095], ["In", 0.2519, 0.2406, 0.0938], ["In", 0.0064, 0.4989, 0.094], ["In", 0.236, 0.7606, 0.0961], ["In", 0.5102, 0.9902, 0.0947], ["In", 0.7513, 0.2458, 0.0975], ["In", 0.5022, 0.5018, 0.0962], ["In", 0.7546, 0.7408, 0.0971], ["P", 0.1164, 0.3577, 0.0468], ["As", 0.375, 0.1045, 0.0444], ["P", 0.1362, 0.8891, 0.0433], ["As", 0.3594, 0.6259, 0.053], ["P", 0.6378, 0.3793, 0.0527], ["As", 0.876, 0.122, 0.0482], ["P", 0.6282, 0.8531, 0.0511], ["As", 0.8849, 0.6307, 0.0437], ["In", 0.0009, 0.2329, 0.9951], ["In", 0.2615, 0.9956, 0.9805], ["In", 0.9807, 0.7993, 0.002], ["In", 0.2469, 0.4816, 0.0086], ["In", 0.5004, 0.2581, 0.0142], ["In", 0.7465, 0.9888, 0.0083], ["In", 0.5066, 0.7141, 0.0045], ["In", 0.7729, 0.4761, 0.0031], ["O", 0.9874, 0.2461, 0.9264], ["Hf", 0.1545, 0.0963, 0.6647], ["O", 0.1475, 0.5863, 0.5362], ["O", 0.9365, 0.954, 0.6155], ["Hf", 0.3085, 0.684, 0.8317], ["Hf", 0.3519, 0.3965, 0.7958], ["O", 0.3271, 0.0887, 0.6554], ["O", 0.1147, 0.7376, 0.6271], ["O", 0.7074, 0.7616, 0.928], ["O", 0.2799, 0.8919, 0.5935], ["O", 0.7096, 0.316, 0.5313], ["Hf", 0.7486, 0.0875, 0.8543], ["O", 0.1266, 0.8566, 0.7422], ["O", 0.7109, 0.4722, 0.6752], ["O", 0.3642, 0.0757, 0.9318], ["Hf", 0.423, 0.2314, 0.6193], ["O", 0.7641, 0.4958, 0.9379], ["Hf", 0.1182, 0.1618, 0.9075], ["Hf", 0.7791, 0.4704, 0.5416], ["Hf", 0.6391, 0.3415, 0.8459], ["O", 0.817, 0.0712, 0.5564], ["Hf", 0.5955, 0.8926, 0.9313], ["O", 0.2956, 0.5192, 0.8397], ["O", 0.1237, 0.1071, 0.9688], ["Hf", 0.3998, 0.1517, 0.7134], ["O", 0.5639, 0.1762, 0.8725], ["Hf", 0.2275, 0.426, 0.888], ["O", 0.0395, 0.5685, 0.8007], ["O", 0.6247, 0.0125, 0.8125], ["O", 0.0651, 0.3248, 0.7665], ["Hf", 0.4213, 0.2177, 0.9055], ["Hf", 0.335, 0.6066, 0.726], ["O", 0.3298, 0.1649, 0.5721], ["O", 0.3204, 0.5314, 0.6677], ["O", 0.3006, 0.7308, 0.7719], ["O", 0.9045, 0.4576, 0.7356], ["Hf", 0.8632, 0.8614, 0.9066], ["Hf", 0.1682, 0.2025, 0.5675], ["O", 0.1683, 0.2461, 0.6337], ["O", 0.3324, 0.2202, 0.77], ["O", 0.853, 0.0506, 0.8077], ["O", 0.4664, 0.7095, 0.8404], ["O", 0.5003, 0.7921, 0.553], ["O", 0.8568, 0.8954, 0.971], ["Hf", 0.5795, 0.853, 0.8283], ["O", 0.599, 0.6423, 0.622], ["O", 0.4056, 0.3857, 0.8908], ["O", 0.8837, 0.6963, 0.8862], ["O", 0.7493, 0.7195, 0.6787], ["Hf", 0.1332, 0.8288, 0.8942], ["O", 0.7051, 0.8882, 0.6049], ["Hf", 0.1659, 0.2058, 0.7902], ["O", 0.4793, 0.9705, 0.6164], ["O", 0.1102, 0.0659, 0.5991], ["O", 0.8793, 0.291, 0.6584], ["O", 0.7717, 0.6274, 0.576], ["O", 0.6858, 0.2876, 0.7124], ["O", 0.4077, 0.9707, 0.8098], ["Hf", 0.9843, 0.254, 0.7115], ["Hf", 0.5903, 0.5985, 0.804], ["O", 0.8665, 0.2055, 0.7472], ["O", 0.6559, 0.5722, 0.5079], ["O", 0.4761, 0.8483, 0.9686], ["Hf", 0.8796, 0.3756, 0.9121], ["Hf", 0.3624, 0.917, 0.6588], ["O", 0.4891, 0.3138, 0.8152], ["Hf", 0.6067, 0.7363, 0.7099], ["O", 0.6503, 0.0284, 0.9572], ["O", 0.1435, 0.1699, 0.7225], ["O", 0.152, 0.0314, 0.7952], ["O", 0.6758, 0.4367, 0.7957], ["O", 0.3924, 0.5795, 0.5814], ["O", 0.3685, 0.9224, 0.4958], ["O", 0.2549, 0.4552, 0.746], ["O", 0.9745, 0.771, 0.5703], ["O", 0.9513, 0.4896, 0.5593], ["O", 0.0223, 0.802, 0.9384], ["Hf", 0.0987, 0.8948, 0.5954], ["Hf", 0.2754, 0.4816, 0.5578], ["Hf", 0.9669, 0.3977, 0.62], ["O", 0.9953, 0.8619, 0.8564], ["Hf", 0.9049, 0.1277, 0.616], ["O", 0.5226, 0.2969, 0.9496], ["O", 0.0607, 0.1784, 0.8437], ["O", 0.1578, 0.1444, 0.5066], ["O", 0.5343, 0.1402, 0.7502], ["Hf", 0.8615, 0.9063, 0.5607], ["O", 0.3308, 0.3753, 0.6048], ["O", 0.4914, 0.9109, 0.8818], ["O", 0.1694, 0.3521, 0.5331], ["O", 0.8544, 0.4969, 0.8655], ["O", 0.7136, 0.9233, 0.8758], ["O", 0.2401, 0.2715, 0.9148], ["O", 0.709, 0.0185, 0.7059], ["Hf", 0.336, 0.9765, 0.8755], ["Hf", 0.4679, 0.5394, 0.6348], ["O", 0.6875, 0.2087, 0.8083], ["O", 0.7379, 0.1391, 0.6285], ["O", 0.3368, 0.987, 0.7233], ["O", 0.8867, 0.3634, 0.9785], ["O", 0.7506, 0.813, 0.5266], ["O", 0.057, 0.4551, 0.8938], ["O", 0.0665, 0.3965, 0.6833], ["O", 0.2653, 0.8786, 0.9287], ["Hf", 0.0422, 0.6255, 0.5866], ["O", 0.4873, 0.627, 0.6954], ["Hf", 0.7438, 0.4435, 0.7369], ["O", 0.68, 0.711, 0.8397], ["O", 0.2534, 0.8471, 0.8417], ["O", 0.3701, 0.4214, 0.5075], ["Hf", 0.9995, 0.5877, 0.8597], ["O", 0.9387, 0.5672, 0.6364], ["O", 0.53, 0.8744, 0.6825], ["O", 0.6563, 0.1438, 0.4833], ["O", 0.4005, 0.4021, 0.003], ["O", 0.6115, 0.5091, 0.8658], ["O", 0.8693, 0.414, 0.4908], ["O", 0.9856, 0.2531, 0.5846], ["O", 0.2846, 0.5066, 0.9425], ["O", 0.2252, 0.33, 0.8301], ["O", 0.4391, 0.5431, 0.7764], ["O", 0.1456, 0.6181, 0.716], ["Hf", 0.7715, 0.5943, 0.6395], ["O", 0.5307, 0.1474, 0.6664], ["Hf", 0.4173, 0.9305, 0.5573], ["Hf", 0.4928, 0.1298, 0.812], ["O", 0.0143, 0.9471, 0.5348], ["O", 0.5338, 0.3877, 0.6393], ["Hf", 0.259, 0.9113, 0.7734], ["O", 0.5457, 0.5871, 0.9617], ["O", 0.5721, 0.2303, 0.5907], ["O", 0.7828, 0.4117, 0.6038], ["Hf", 0.7152, 0.1424, 0.7478], ["Hf", 0.6281, 0.003, 0.6519], ["O", 0.5437, 0.0346, 0.5379], ["Hf", 0.6825, 0.3075, 0.6463], ["Hf", 0.2277, 0.3923, 0.6595], ["O", 0.3091, 0.7661, 0.6871], ["O", 0.7712, 0.2737, 0.8823], ["Hf", 0.068, 0.4879, 0.7473], ["O", 0.1481, 0.0073, 0.8829], ["O", 0.6748, 0.5986, 0.7476], ["O", 0.5729, 0.7757, 0.771], ["Hf", 0.7319, 0.6157, 0.8935], ["O", 0.1635, 0.9277, 0.6598], ["O", 0.8949, 0.0332, 0.8879], ["O", 0.3554, 0.2907, 0.6817], ["Hf", 0.1464, 0.7696, 0.6902], ["Hf", 0.6462, 0.7528, 0.5747], ["O", 0.135, 0.4752, 0.6097], ["Hf", 0.4538, 0.4585, 0.9465], ["O", 0.3526, 0.1366, 0.8535], ["Hf", 0.0013, 0.0199, 0.8342], ["Hf", 0.6669, 0.1533, 0.5469], ["O", 0.9866, 0.1139, 0.6722], ["O", 0.1546, 0.6695, 0.8731]]}, "structure_after_r2scan": {"lattice_angstrom": [[12.012, 0.0, 0.0], [0.0, 12.012, 0.0], [0.0, 0.0, 31.52]], "sites_fractional": [["In", 0.032, 0.0198, 0.4776], ["In", 0.2512, 0.2682, 0.4791], ["In", 0.0204, 0.4428, 0.4996], ["In", 0.2755, 0.7922, 0.4664], ["In", 0.52, 0.0058, 0.471], ["In", 0.7463, 0.2678, 0.4671], ["In", 0.4949, 0.4822, 0.4798], ["In", 0.722, 0.7011, 0.4735], ["P", 0.1225, 0.379, 0.4304], ["As", 0.3766, 0.135, 0.4314], ["P", 0.1213, 0.8816, 0.4261], ["As", 0.3787, 0.6255, 0.4324], ["P", 0.6146, 0.3837, 0.4232], ["As", 0.8823, 0.1251, 0.4311], ["P", 0.6298, 0.8621, 0.4286], ["As", 0.8931, 0.6087, 0.4368], ["In", 0.0056, 0.2506, 0.382], ["In", 0.251, 0.0087, 0.3817], ["In", 0.9944, 0.7438, 0.3832], ["In", 0.2451, 0.5028, 0.3828], ["In", 0.5018, 0.2486, 0.3799], ["In", 0.7496, 0.9985, 0.3832], ["In", 0.5042, 0.7491, 0.3804], ["In", 0.7542, 0.5084, 0.383], ["P", 0.125, 0.125, 0.3334], ["As", 0.375, 0.375, 0.3334], ["P", 0.125, 0.625, 0.3334], ["As", 0.375, 0.875, 0.3334], ["P", 0.625, 0.125, 0.3334], ["As", 0.875, 0.375, 0.3334], ["P", 0.625, 0.625, 0.3334], ["As", 0.875, 0.875, 0.3334], ["In", 0.004, 0.0, 0.2858], ["In", 0.246, 0.25, 0.2858], ["In", 0.004, 0.5, 0.2858], ["In", 0.246, 0.75, 0.2858], ["In", 0.504, 0.0, 0.2858], ["In", 0.746, 0.25, 0.2858], ["In", 0.504, 0.5, 0.2858], ["In", 0.746, 0.75, 0.2858], ["P", 0.125, 0.375, 0.2382], ["As", 0.375, 0.125, 0.2382], ["P", 0.125, 0.875, 0.2382], ["As", 0.375, 0.625, 0.2382], ["P", 0.625, 0.375, 0.2382], ["As", 0.875, 0.125, 0.2382], ["P", 0.625, 0.875, 0.2382], ["As", 0.875, 0.625, 0.2382], ["In", 0.004, 0.25, 0.1905], ["In", 0.246, 0.0, 0.1905], ["In", 0.004, 0.75, 0.1905], ["In", 0.246, 0.5, 0.1905], ["In", 0.504, 0.25, 0.1905], ["In", 0.746, 0.0, 0.1905], ["In", 0.504, 0.75, 0.1905], ["In", 0.746, 0.5, 0.1905], ["P", 0.125, 0.125, 0.1429], ["As", 0.375, 0.375, 0.1429], ["P", 0.125, 0.625, 0.1429], ["As", 0.375, 0.875, 0.1429], ["P", 0.625, 0.125, 0.1429], ["As", 0.875, 0.375, 0.1429], ["P", 0.625, 0.625, 0.1429], ["As", 0.875, 0.875, 0.1429], ["In", 0.0073, 0.9999, 0.0947], ["In", 0.2527, 0.2408, 0.0926], ["In", 0.0093, 0.497, 0.0936], ["In", 0.2382, 0.7579, 0.0953], ["In", 0.5049, 0.9952, 0.093], ["In", 0.749, 0.2466, 0.0972], ["In", 0.5024, 0.5014, 0.0956], ["In", 0.7505, 0.7443, 0.0966], ["P", 0.1199, 0.3589, 0.044], ["As", 0.373, 0.1096, 0.0404], ["P", 0.1314, 0.8847, 0.043], ["As", 0.3608, 0.6231, 0.0505], ["P", 0.6335, 0.3761, 0.0509], ["As", 0.8701, 0.1197, 0.048], ["P", 0.6207, 0.852, 0.0493], ["As", 0.8832, 0.6302, 0.0453], ["In", 0.997, 0.2288, 0.9953], ["In", 0.2524, 0.9792, 0.981], ["In", 0.9702, 0.7984, 0.0024], ["In", 0.2551, 0.4791, 0.0035], ["In", 0.4966, 0.2659, 0.0069], ["In", 0.737, 0.9905, 0.0067], ["In", 0.5011, 0.7142, 0.9997], ["In", 0.777, 0.4732, 0.0053], ["O", 0.9656, 0.2302, 0.9262], ["Hf", 0.136, 0.0738, 0.6628], ["O", 0.124, 0.5693, 0.5367], ["O", 0.9109, 0.9365, 0.6137], ["Hf", 0.273, 0.671, 0.8323], ["Hf", 0.3283, 0.3815, 0.7999], ["O", 0.3098, 0.0745, 0.6599], ["O", 0.0932, 0.7222, 0.6245], ["O", 0.6783, 0.7682, 0.9357], ["O", 0.2306, 0.8713, 0.5631], ["O", 0.6895, 0.3025, 0.5326], ["Hf", 0.7189, 0.0779, 0.8575], ["O", 0.1061, 0.8517, 0.735], ["O", 0.6929, 0.4507, 0.6797], ["O", 0.3381, 0.0623, 0.9305], ["Hf", 0.3997, 0.217, 0.6203], ["O", 0.7506, 0.4876, 0.9403], ["Hf", 0.0965, 0.1464, 0.9085], ["Hf", 0.7583, 0.4547, 0.5429], ["Hf", 0.6146, 0.3252, 0.8489], ["O", 0.7964, 0.0573, 0.5562], ["Hf", 0.5685, 0.8996, 0.9336], ["O", 0.2632, 0.5074, 0.8393], ["O", 0.1094, 0.0945, 0.9693], ["Hf", 0.3783, 0.1438, 0.715], ["O", 0.5358, 0.1546, 0.8708], ["Hf", 0.1964, 0.4154, 0.8876], ["O", 0.0091, 0.5496, 0.8028], ["O", 0.5999, 0.0014, 0.8108], ["O", 0.0415, 0.3052, 0.7655], ["Hf", 0.3903, 0.2051, 0.9036], ["Hf", 0.309, 0.588, 0.7278], ["O", 0.3064, 0.1495, 0.5731], ["O", 0.2944, 0.5138, 0.6701], ["O", 0.2663, 0.7149, 0.7722], ["O", 0.8773, 0.4377, 0.7389], ["Hf", 0.8343, 0.8467, 0.9084], ["Hf", 0.1445, 0.184, 0.5668], ["O", 0.155, 0.2251, 0.6339], ["O", 0.3089, 0.2024, 0.7721], ["O", 0.8193, 0.0342, 0.8082], ["O", 0.4302, 0.7003, 0.8397], ["O", 0.4776, 0.7756, 0.5537], ["O", 0.8471, 0.8947, 0.9712], ["Hf", 0.5477, 0.8438, 0.8305], ["O", 0.5749, 0.6218, 0.6238], ["O", 0.3741, 0.3681, 0.8826], ["O", 0.8397, 0.6796, 0.8901], ["O", 0.727, 0.6985, 0.6799], ["Hf", 0.1034, 0.8134, 0.8947], ["O", 0.6752, 0.8742, 0.6076], ["Hf", 0.14, 0.189, 0.791], ["O", 0.4404, 0.9417, 0.6187], ["O", 0.0861, 0.0472, 0.5983], ["O", 0.8557, 0.2688, 0.6587], ["O", 0.7478, 0.6106, 0.5777], ["O", 0.6679, 0.267, 0.7175], ["O", 0.3847, 0.9497, 0.8117], ["Hf", 0.9639, 0.2298, 0.7109], ["Hf", 0.5618, 0.5904, 0.8041], ["O", 0.8496, 0.1731, 0.746], ["O", 0.64, 0.5563, 0.5074], ["O", 0.4486, 0.8601, 0.9728], ["Hf", 0.8578, 0.361, 0.9129], ["Hf", 0.3492, 0.9001, 0.6699], ["O", 0.4696, 0.2961, 0.8138], ["Hf", 0.5865, 0.7155, 0.7115], ["O", 0.6365, 0.0336, 0.956], ["O", 0.1236, 0.1474, 0.7219], ["O", 0.1205, 0.013, 0.7956], ["O", 0.6477, 0.4345, 0.8023], ["O", 0.3665, 0.568, 0.5839], ["O", 0.3726, 0.9122, 0.4916], ["O", 0.2286, 0.4404, 0.7496], ["O", 0.9533, 0.754, 0.5663], ["O", 0.929, 0.4702, 0.5603], ["O", 0.9943, 0.7788, 0.9383], ["Hf", 0.0813, 0.8759, 0.5883], ["Hf", 0.2536, 0.4684, 0.5593], ["Hf", 0.9419, 0.3809, 0.6213], ["O", 0.9622, 0.8465, 0.8579], ["Hf", 0.8825, 0.109, 0.6156], ["O", 0.5047, 0.291, 0.94], ["O", 0.0339, 0.1624, 0.8439], ["O", 0.1412, 0.1301, 0.5055], ["O", 0.5144, 0.1263, 0.7509], ["Hf", 0.8396, 0.8924, 0.5595], ["O", 0.3134, 0.3647, 0.6068], ["O", 0.4625, 0.8979, 0.8842], ["O", 0.1514, 0.3359, 0.5339], ["O", 0.8292, 0.4697, 0.8643], ["O", 0.681, 0.9114, 0.8764], ["O", 0.2149, 0.2621, 0.9159], ["O", 0.6875, 0.0029, 0.7059], ["Hf", 0.3067, 0.9599, 0.8752], ["Hf", 0.4416, 0.5207, 0.6368], ["O", 0.6742, 0.2019, 0.8103], ["O", 0.7126, 0.1224, 0.6273], ["O", 0.3199, 0.9729, 0.7284], ["O", 0.8828, 0.3582, 0.979], ["O", 0.7233, 0.7961, 0.5289], ["O", 0.0283, 0.4464, 0.8963], ["O", 0.0409, 0.377, 0.6834], ["O", 0.2396, 0.862, 0.9275], ["Hf", 0.0155, 0.6099, 0.5862], ["O", 0.4634, 0.6097, 0.6973], ["Hf", 0.7176, 0.4226, 0.7417], ["O", 0.6386, 0.6911, 0.8477], ["O", 0.2195, 0.8353, 0.8405], ["O", 0.3523, 0.4105, 0.5088], ["Hf", 0.9586, 0.5727, 0.8613], ["O", 0.9152, 0.5513, 0.6369], ["O", 0.513, 0.8597, 0.6871], ["O", 0.6407, 0.1311, 0.4849], ["O", 0.4129, 0.4156, 0.9931], ["O", 0.5722, 0.4806, 0.8795], ["O", 0.8505, 0.4017, 0.4912], ["O", 0.9671, 0.2364, 0.5859], ["O", 0.2765, 0.5019, 0.9358], ["O", 0.1956, 0.3149, 0.8307], ["O", 0.4145, 0.527, 0.7783], ["O", 0.1173, 0.6029, 0.7163], ["Hf", 0.7468, 0.5715, 0.6409], ["O", 0.5111, 0.1348, 0.6664], ["Hf", 0.3948, 0.9151, 0.5565], ["Hf", 0.4631, 0.1146, 0.8111], ["O", 0.9871, 0.9343, 0.5315], ["O", 0.5151, 0.3718, 0.6421], ["Hf", 0.2268, 0.8945, 0.774], ["O", 0.5359, 0.6006, 0.9482], ["O", 0.5434, 0.2156, 0.5901], ["O", 0.7602, 0.3972, 0.6063], ["Hf", 0.6988, 0.1128, 0.7539], ["Hf", 0.6059, 0.9892, 0.6529], ["O", 0.5253, 0.0196, 0.5398], ["Hf", 0.6597, 0.2878, 0.6519], ["Hf", 0.2022, 0.3751, 0.66], ["O", 0.2893, 0.7446, 0.6884], ["O", 0.7427, 0.2547, 0.8865], ["Hf", 0.0411, 0.4709, 0.7494], ["O", 0.1173, 0.9913, 0.8836], ["O", 0.6487, 0.5814, 0.749], ["O", 0.5543, 0.7572, 0.7738], ["Hf", 0.6797, 0.6116, 0.9048], ["O", 0.1697, 0.9056, 0.6527], ["O", 0.8643, 0.0205, 0.8882], ["O", 0.3347, 0.2803, 0.6836], ["Hf", 0.1259, 0.75, 0.687], ["Hf", 0.6212, 0.7378, 0.5777], ["O", 0.1132, 0.4577, 0.6103], ["Hf", 0.449, 0.4574, 0.9312], ["O", 0.3212, 0.121, 0.8526], ["Hf", 0.9693, 0.0063, 0.8354], ["Hf", 0.645, 0.1398, 0.549], ["O", 0.9688, 0.0925, 0.6706], ["O", 0.1221, 0.6566, 0.8723]]}, "definitions": "The barrier for holes is the channel's valence edge less the insulator's, and that for electrons is the insulator's conduction edge less the channel's. By our own rule, the glass's valence edge passes over one filled level for every 20 anions, which in oxides usually puts it 0.2 to 0.7 eV under the highest, and with nitrogen can put it further. Its conduction edge passes over up to as many empty levels that are spread over fewer than ten atoms.", "run_times": ["r²SCAN and HSE06 on the channel's crystal in our DFT code (8 atoms): 118 s on 16 vCPUs (AMD EPYC).", "melt, quench and vibrations of the glass with PET-MAD, 6 runs (99 atoms): 858 to 1,550 s each on 4 vCPUs (AMD EPYC, Intel Xeon).", "r²SCAN relaxation of the glass in our DFT code, 6 runs (99 atoms): 121 to 575 s each on 16 vCPUs (AMD EPYC, Intel Xeon).", "levels of the glass in our DFT code, once with HSE06 and twice with dielectric-dependent PBE0, 6 runs (99 atoms): 457 to 883 s each on 16 vCPUs (AMD EPYC, Intel Xeon).", "melt and quench of the insulator on the channel with PET-MAD, 10 runs (244 atoms): 609 to 1,620 s each on 16 vCPUs (AMD EPYC, Intel Xeon).", "r²SCAN relaxation of the stack in our DFT code, 10 runs (244 atoms): 411 to 1,576 s each on 16 vCPUs (AMD EPYC, Intel Xeon)."]}